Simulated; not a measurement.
{"fragment": "SiHCl2", "formula": "SiHCl2", "covered_by": "PF3*, 3 in the cell, or 3.1 a nm²", "face": "CsCl-type RuSi(110)", "about": "Part of a network of reactions for the thermal atomic layer deposition of RuSi on itself. The slab was cut from the crystal at rev-vdW-DF2's lattice (a = 2.931 Å), and is 6.3 Å thick, with its lowest 50% of atoms held and Ru and Si outermost. In rev-vdW-DF2 it had the lowest surface energy of 8 endings of 5 low-index faces that aren't polar, each in its smallest cell, at chemical potentials midway between those of the film's equilibria with its two neighbouring solids. In rev-vdW-DF2's tests of this slab with Cl, CO and an adatom, a finer k-mesh than the energies' moved an energy of adsorption by up to 0.03 eV (1.5%), a wider cell (where the site was the same) by 0.02 eV (1.1%), and more held layers by 0.04 eV (2.2%), where the percentages are of those energies' mean size. The film is taken to be this form of the crystal, though it may grow in another, or be amorphous.", "method": "Plane-wave PAW DFT in our DFT code. rev-vdW-DF2 made the structures and vibrations, from starts that learned potentials proposed, and r²SCAN+rVV10, optB88-vdW and RPBE are single points on those structures. optB88-vdW is close kin to rev-vdW-DF2, so their agreement shows little. RPBE has no dispersion, so it binds large fragments too weakly, to the slab and to each other. A star marks what is adsorbed. Energies are electronic, with no zero-point energy unless they say so. PET-MAD ran with D3 dispersion. The slab is Ru32Si32, with its lowest 32 atoms held, in a cell of 0.97 nm² by 22.5 Å, with a dipole correction. Its k-mesh is 2×2 shifted for structures and 3×3 for energies, which are extrapolated from a Gaussian smearing of 0.2 eV. Each energy had a search for lower electronic states. rev-vdW-DF2's also tested for a magnet, and the other methods have spin only where it found one. In a bond or a structure the slab's atoms are marked (s) and the layer's (l), and z is from the slab's highest atom under the layer alone. Atoms count as bonded within 1.22 times the sum of their covalent radii plus 0.1 Å, and hollows of different stacking aren't told apart. Wavenumbers are with the slab held still, so by the reduced mass the stretch of a bond to one of its atoms is too low, by up to about half where that atom is much the lighter. The layer is held still too, so the stretch of a heavy atom's bond to one of its light atoms can be several times too low. The layer's copies are spectators, and whatever the equation names is added to them. Every structure has that same count, which stay whole on the slab but are arranged anew, and its energy is taken against the layer alone, as its own search arranged it, which needn't be the lowest way. What is added can squeeze the spectators into the rest of a small cell, which can cost more than on a wide face at this coverage. Only a metal atom that is added, bare or in a complex, may bond to spectators, and not if one of its ligands is their like. Any other bond to one counts as another species, and so as another step. Whether such a layer would form, or last at a process's temperature, isn't tested here.", "the_layer_alone_in_rev-vdW-DF2": {"copies_by_their_bonds": {"P to 1 Ru": 3}}, "known_errors": ["Against 9 binding energies of H, O and small molecules on Ru, Rh and Ir, derived from measurements, the mean absolute error was 0.33 eV (29% of the mean size) in rev-vdW-DF2, 0.49 (43%) in r²SCAN+rVV10, 0.33 (29%) in optB88-vdW and 0.29 (25%) in RPBE. In rev-vdW-DF2, all of them were too strong. RPBE's error is mostly that of NH₃ and two alkanes, which it binds too weakly or not at all. In rev-vdW-DF2, 7 differences between them of over 0.2 eV (0.61 on average) were 25% off, and 100% had the right sign. So rev-vdW-DF2 missed our pass mark (0.2 eV and 25%, with differences under 50% off and 85% right in sign). Trends between faces are barely tested. No measured case had a halogen, a precursor or a large ligand, or was on Mo or a compound.", "That check is of clean faces. Among spectators only two values were checked, water's binding among O on Ru and CO's barrier to burning among O on Rh (with 0.44 of a layer, against the measured 0.5), and the mean absolute error was 0.18 eV (20% of the mean size) in rev-vdW-DF2, 0.33 (37%) in r²SCAN+rVV10, 0.18 (21%) in optB88-vdW and 0.27 (30%) in RPBE. These are too few for a pass.", "A lower arrangement may exist. A fragment that is no step's reactant has seldom had such a start.", "Of 161 random states and tops on covered faces, a search twice as long from another seed found one lower by over 0.1 eV for 29 (18%), by 1.12 eV at most, and only a higher one for 25. It found one for 1 of the 2 that had none.", "In 14 random cases with no spin in the narrower cells, VASP's r²SCAN+rVV10 gave the saddles' heights over their two ends within 0.008 eV of this program's on average (1.0% of their mean size), and 0.04 eV at worst."], "search": "The learned potential PET-MAD relaxed 72 starts, and then 32 changes to the lowest. Some were set aside, as it broke up (3 starts). Another learned potential relaxed the lowest again. DFT relaxed 5 of the proposed structures.", "reaction": "2 HCl(g) + SiH4(g) → SiHCl2* + 2.5 H2(g)", "its_energy_eV": {"covered": {"rev-vdW-DF2": -2.83, "r²SCAN+rVV10": -2.96, "optB88-vdW": -2.92, "RPBE": -1.42, "range": "1.54 eV, 61% of their mean size (0.13 eV without RPBE)", "signs": "agree"}, "clean": {"rev-vdW-DF2": -3.1, "r²SCAN+rVV10": -3.28, "optB88-vdW": -3.05, "RPBE": -2.16}}, "rise_from_the_clean_face_eV": {"rev-vdW-DF2": 0.28, "r²SCAN+rVV10": 0.32, "optB88-vdW": 0.13, "RPBE": 0.74, "range": "0.61 eV, 166% of their mean size (0.19 eV without RPBE)", "signs": "agree"}, "in_rev-vdW-DF2": {"bonded": "Cl to 1 Ru; Si to 1 Ru", "bonded_on_the_clean_face": "Si to 2 Ru; H to 1 Ru", "bonds_to_the_slab_Å": {"Cl1–Ru(s)": [2.61], "Si2–Ru(s)": [2.37]}, "own_bonds_Å": {"Cl1–Si2": 2.21, "Si2–H3": 1.49, "Si2–Cl4": 2.09}, "bader_charge_e": -0.02, "bader_charges_e": {"Cl1": -0.65, "Si2": 1.96, "H3": -0.61, "Cl4": -0.73}, "work_function_eV": {"the_layer_alone": 5.3, "with_it": 5.37}, "wavenumbers_cm-1": "53 70 95 123 158 188 294 365 493 701 762 2150", "to_the_nearest_spectators_Å": ["Cl1–F(l) 3.26", "Cl4–F(l) 3.38", "Cl1–P(l) 3.58"], "structure_Å": "Cl1 0.00 0.00 2.42; Si2 -1.13 -1.89 2.20; H3 -2.26 -1.61 3.14; Cl4 0.07 -3.21 3.29; Ru(s) 0.35 0.20 -0.15; Ru(s) -1.35 -2.16 -0.14; F(l) 2.94 -1.25 3.07; F(l) -1.01 -6.39 2.94; P(l) 2.17 2.84 2.20"}, "run_times": ["a search for a fragment's layers with the learned potential PET-MAD (96 atoms): 1,677 s on 16 vCPUs (AMD EPYC).", "anneals by molecular dynamics, and relaxations with a learned potential, and not DFT (76 atoms): 158 s on one shared H100.", "relaxations with a learned potential, and not DFT, 2 runs (76 to 80 atoms): 1 to 2 s each on one shared H100.", "rev-vdW-DF2 relaxation of a slab in our DFT code, 10 runs (76 to 80 atoms): 49 to 131 s each on 16 vCPUs (AMD EPYC, Intel Xeon).", "rev-vdW-DF2 single point on a slab in our DFT code, with a search for lower electronic states, 4 runs (76 to 80 atoms): 17 to 224 s each on 16 vCPUs (AMD EPYC).", "a search for a fragment's poses with the learned potential PET-MAD (68 atoms): 302 s on 16 vCPUs (AMD EPYC).", "a search for a fragment's poses among spectators with the learned potential PET-MAD (80 atoms): 217 s on 16 vCPUs (Intel Xeon).", "r²SCAN+rVV10 single point on a slab in our DFT code, with a search for lower electronic states, 2 runs (76 to 80 atoms): 152 to 196 s each on 16 vCPUs (AMD EPYC, Intel Xeon).", "optB88-vdW single point on a slab in our DFT code, with a search for lower electronic states, 2 runs (76 to 80 atoms): 44 to 138 s each on 16 vCPUs (AMD EPYC, Intel Xeon).", "RPBE single point on a slab in our DFT code, with a search for lower electronic states, 2 runs (76 to 80 atoms): 33 to 55 s each on 16 vCPUs (AMD EPYC, Intel Xeon).", "rev-vdW-DF2 force constants of an adsorbate by finite differences in our DFT code (80 atoms): 501 s on 16 vCPUs (Intel Xeon)."]}